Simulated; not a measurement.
{"formula": "MgCdS2", "space_group": "P1", "property": "Bader charges", "method": {"name": "r²SCAN, with Bader's analysis of the density", "program": "our DFT code", "known_error": "In our tests on over 100 crystals, our DFT code's and VASP's mean charges of an element differed by 0.01 e in the median, and by about 0.3 e at most, in perchlorates, where our DFT code's match a calculation with all the electrons."}, "notes": ["Sites are numbered by element in the order of the structure's list, and are given only where an element's atoms differ by 0.05 e or more.", "A Bader charge is not an oxidation state: in a salt it's usually smaller, and in an alloy it also counts how the atoms share the space.", "Our own script averages the atoms' charges, and gives any maximum of the density on a bond between two like atoms of a non-metal or metalloid to those atoms.", "The remaining notes are on the crystal's structure and ground state.", "The gap in r²SCAN is typically 20 to 30% too narrow, by our tests."], "caution": "The crystal's structure or ground state is in some doubt; see the notes after the results.", "values": {"mean_charges_e": {"Mg": 1.68, "Cd": 0.94, "S": -1.31}, "charges_of_unlike_sites_e": {"S1": -1.13, "S2": -1.32, "S3": -1.47, "S4": -1.32}, "mean_basin_volumes_Å3": {"Mg": 6.5, "Cd": 19.8, "S": 33.2}}, "structure": {"cell": {"a": 3.89, "b": 6.498, "c": 7.406, "alpha": 90.16, "beta": 90.42, "gamma": 97.94}, "sites": [["Mg", "1a", 0, 0, 0], ["Mg", "1a", 0.2773, 0.5836, 0.7134], ["Cd", "1a", 0.5243, 0.5, 0.1691], ["Cd", "1a", 0.7722, 0.0801, 0.4673], ["S", "1a", 0.3329, 0.3375, 0.4705], ["S", "1a", 0.4914, 0.89, 0.1825], ["S", "1a", 0.8361, 0.8197, 0.7114], ["S", "1a", 0.9968, 0.3752, 0.9681]], "relaxed_in": "r²SCAN", "starting_structure": "a calculated one from the Alexandria database"}, "ground_state": {"method": "r²SCAN", "program": "our DFT code", "energy_above_hull_meV_per_atom": 84, "magnetic_order": "none"}, "notes_on_the_results": {"notes": ["The remaining notes are on the crystal's structure and ground state.", "Another structure of this formula, one built by analogy in space group P-4m2, lies 66 meV per atom below the crystal."]}, "run_times": {"this_property": ["Our DFT code, r²SCAN single point with Bader charges (8 atoms, 240 k-points): 11 s on 16 vCPUs (AMD EPYC)."]}}